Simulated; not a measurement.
{"material": "amorphous P₀.₈Be₀.₂O₂.₂ on InAlAs₂", "family": "amorphous insulators on silicon, germanium and other cubic channels", "design": {"channel": "InAlAs2", "host": "P", "guest": "Be", "share": 0.2, "nitrogen": 0}, "what": "band alignment of amorphous P₀.₈Be₀.₂O₂.₂ and InAlAs₂(001), as the mean of 10 stacks", "method": "A stack is periodic, with two abrupt interfaces on InAlAs₂(001), and has no native oxide, interlayer, hydrogen or fixed charge. Both of the channel's faces end in Al and In. The insulator has just enough extra anions to take the electrons of the faces' cut bonds. The channel is an unstrained, ordered cell of eight atoms, and not a random alloy. The insulator was melted and quenched between the faces by the learned potential PET-MAD, with every mass set to 25 u, under restraints that keep the channel whole, its back bonds free of anions, the anions apart and the film unpolarised. Then r²SCAN relaxed it for up to about eight steps at one k-point, with the channel's inner planes held, and lined up the two sides by the potentials at their atoms. The insulator's edges are medians over 6 cells of the glass alone, which PET-MAD quenched and r²SCAN relaxed. They are from PBE0 with 1/ε∞ of exact exchange, in one snapshot of PET-MAD's zero-point and 300 K vibrations. The channel's edges are HSE06's at r²SCAN's lattice, with the valence edge raised as spin–orbit coupling raises r²SCAN's. The code is our DFT code, but for the channel's lattice and spin–orbit shift and the glass's ε∞, which are VASP's. The optical permittivity is from r²SCAN in VASP.", "check_against_measurements": {"summary": "This method failed its check, against internal photoemission from one group on 12 channels and photoemission from seven groups on silicon. Between channels, a change in the insulator's conduction edge over the channel's valence edge was 0.68 eV off (root mean square), where 0.5 was allowed and predicting no change gives 0.70. A change of insulator was 0.69 eV off for electrons, against 0.64, and 0.87 for holes, against 0.92. Without silica, both were about twice as far off as predicting no change. Against internal photoemission, the conduction edges of insulators other than silica lay 0.5 eV too low on silicon, on average, and 0.5 eV too high on germanium. Barriers for holes were 0.7 eV too high on average, and Al₂O₃'s and HfO₂'s on silicon 0.9 to 2.3 eV too high. Nine of the alloy channels weren't compared, SiGe among them. The channel's gap, which the barrier for electrons subtracts, is unchecked, as are the density, the permittivity and the bonds.", "properties": {}}, "caveats": ["The potential feels no long-range field, and it sets where the ions near the interface end up, and so the interface's dipole. Melting eight pairs again in r²SCAN moved their mean barriers by up to 0.7 eV, and the standard errors leave that out.", "A stack has a gap if r²SCAN gives it over 0.3 eV at its one k-point. The others are averaged in, and the mean is unsound if they are the majority.", "By our own rule, a cell is partly crystallised if its cations' strongest Bragg peak is over half a perfect crystal's. Glassy ones have 0.15 to 0.4 of it, and some lie between.", "The hybrid's gaps of these glasses can miss those of real films by about 2 eV either way. Silica's is 9.9 eV against a measured 8.9 (Afanas'ev and Stesmans, 2000)."], "percent_of_stacks_with_a_gap": 50.0, "channel_gap_ev": 1.361, "values": {"electron_barrier_ev": 3.425, "hole_barrier_ev": 4.693, "insulator_gap_ev": 9.479, "density_g_cm3": 1.964, "optical_permittivity": 2.012}, "standard_errors_of_sampling": {"electron_barrier_ev": 0.369, "hole_barrier_ev": 0.405, "insulator_gap_ev": 0.213, "density_g_cm3": 0.05, "optical_permittivity": 0.026}, "standard_deviation_between_stacks_ev": 1.11, "with_the_glass_edges_from": {"r2scan": {"electron_barrier_ev": 2.033, "hole_barrier_ev": 1.924}, "hse06": {"electron_barrier_ev": 2.316, "hole_barrier_ev": 2.788}, "dielectric_dependent_pbe0_at_rest": {"electron_barrier_ev": 3.631, "hole_barrier_ev": 5.009}}, "partly_crystallised_but_counted_with_the_rest": {"stacks": "0 of 10", "cells_of_the_glass": "0 of 6"}, "definitions": "The barrier for holes is the channel's valence edge less the insulator's, and that for electrons is the insulator's conduction edge less the channel's. By our own rule, the glass's valence edge passes over one filled level for every 20 anions, which in oxides usually puts it 0.2 to 0.7 eV under the highest, and with nitrogen can put it further. Its conduction edge passes over up to as many empty levels that are spread over fewer than ten atoms.", "run_times": ["r²SCAN and HSE06 on the channel's crystal in our DFT code (8 atoms): 322 s on 16 vCPUs (Intel Xeon).", "melt, quench and vibrations of the glass with PET-MAD, 6 runs (112 atoms): 1,100 to 1,653 s each on 4 vCPUs (Intel Xeon).", "r²SCAN relaxation of the glass in our DFT code, 6 runs (112 atoms): 494 to 1,144 s each on 16 vCPUs (AMD EPYC, Intel Xeon).", "levels of the glass in our DFT code, once with HSE06 and twice with dielectric-dependent PBE0, 6 runs (112 atoms): 180 to 362 s each on 16 vCPUs (AMD EPYC, Intel Xeon).", "melt and quench of the insulator on the channel with PET-MAD, 10 runs (260 atoms): 673 to 1,582 s each on 16 vCPUs (AMD EPYC, Intel Xeon).", "r²SCAN relaxation of the stack in our DFT code, 10 runs (260 atoms): 353 to 627 s each on 16 vCPUs (AMD EPYC, Intel Xeon)."]}